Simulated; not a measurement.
{"formula": "Rb3Sr2RhO6", "space_group": "C2/m", "property": "relaxed structure and formation energy", "method": {"name": "r²SCAN", "program": "dft", "known_error": "On oxides and halides in our tests, it missed measured formation enthalpies by 0.07 eV per atom and volumes by 1% on average. Its competing phases and elements may have used any of our builds. Put on one zero, their energies agreed within 0.13 meV per atom in nine of ten, but about one magnetic run in fifty ended in another state."}, "notes": ["A learned potential took the relaxation's first steps, and DFT finished it. No distortion of lower symmetry was looked for, except any that an order of spins or orbitals brings, so the crystal may be unstable against one.", "The hull is built from a list of measured and predicted phases of these elements, in the same method. Most of those were relaxed by a learned potential and then loosely by DFT, which in a few left the potential's cell as it was.", "In our tests the cohesive energies of 22 transition metals missed by 0.4 eV per atom on average, and a compound carries its elements' errors in proportion.", "A label such as Rb1 counts that element's sites, in the structure's order.", "The formation energy is relative to bcc Rb, fcc Sr (ferromagnetic in r²SCAN, unlike the real metal; the moments lower that metal by about 8 meV per Sr atom), fcc Rh and O₂ molecules.", "Our list of phases has no other structure of this formula, so none was compared.", "The calculation leaves out spin–orbit coupling, which is strong on Rh, and can change or remove the moments, and with them the order and any gap.", "r²SCAN can choose the wrong magnetic order, or give one to a crystal that really has none."], "caution": "Some of these results are doubtful; see the notes after them.", "values": {"formation_energy_eV_per_atom": -1.784, "energy_above_hull_meV_per_atom": 31, "cohesive_energy_eV_per_atom": 4.14, "band_gap_eV": 0.28, "gap_is_direct": false, "least_direct_gap_eV": 0.32, "density_g_per_cm3": 5.11, "volume_Å3_per_atom": 17.08, "magnetic_order": "ferromagnetic", "kind_of_order_is_decided_in_this_method": false, "net_moment_μB_per_formula_unit": 2.0, "dimensions_of_bonding": 3, "is_polar": false, "nearest_neighbours_Å": {"Rh–O": 2.01, "Sr–O": 2.49, "Rb–O": 2.76}, "neighbours": {"Rb1": "6 O (4 at 2.78 and 2 at 3.10 Å)", "Rb2": "6 O (2 at 2.76, 2 at 2.78 and 2 at 3.16 Å)", "Sr": "6 O (2 at 2.49 and 4 at 2.51 Å)", "Rh": "6 O (4 at 2.01 and 2 at 2.07 Å) [RhO₆ octahedron]", "O1": "1 Rh at 2.07 Å, 2 Sr at 2.49 Å and 3 Rb (2 at 2.76 and 1 at 3.10 Å)", "O2": "1 Rh at 2.01 Å, 2 Sr at 2.51 Å and 3 Rb (2 at 2.78 and 1 at 3.16 Å)"}, "shortest_distances_of_other_pairs_Å": {"Rb–Rb": 3.49, "Sr–Sr": 3.5, "Sr–Rh": 3.52, "Rb–Rh": 3.77, "Rb–Sr": 3.77}, "lowest_mixture_of_other_formulas": [{"formula": "Sr4RhO6", "space_group": "R-3c", "share_of_atoms": 0.458, "formation_energy_eV_per_atom": -2.512, "structure_is_from": "the Materials Project"}, {"formula": "Rb4RhO4", "space_group": "I4/m", "share_of_atoms": 0.375, "formation_energy_eV_per_atom": -1.27, "structure_is_from": "Alexandria"}, {"formula": "Rb2O2", "space_group": "Immm", "share_of_atoms": 0.167, "formation_energy_eV_per_atom": -1.125, "structure_is_from": "the Materials Project"}], "energy_above_that_mixture_meV_per_atom": 31}, "structure": {"cell": {"a": 6.105, "b": 10.538, "c": 6.687, "beta": 107.71}, "sites": [["Rb", "2a", 0, 0, 0], ["Rb", "4g", 0, 0.3343, 0], ["Sr", "4h", 0, 0.1659, 0.5], ["Rh", "2d", 0, 0.5, 0.5], ["O", "4i", 0.2808, 0, 0.6832], ["O", "8j", 0.1957, 0.3636, 0.6778]], "relaxed_in": "r²SCAN", "before_relaxation": {"source": "a calculated one from the Alexandria database", "space_group": "C2/m", "cell": {"a": 6.175, "b": 10.689, "c": 6.752, "beta": 107.67}, "sites": [["Rb", "2a", 0, 0, 0], ["Rb", "4g", 0, 0.3356, 0], ["Sr", "4h", 0, 0.1666, 0.5], ["Rh", "2d", 0, 0.5, 0.5], ["O", "4i", 0.2818, 0, 0.6814], ["O", "8j", 0.1985, 0.3616, 0.6795]]}}, "notes_on_the_results": {"notes": ["Through its 6 O, Sr shares edges with 3 Sr and 3 Rh. Through its 6 O, Rh shares edges with 6 Sr. That count leaves out Rb.", "The magnetic order is undecided, since the lowest states are too close to rank with confidence.", "The gap depends on the order: in r²SCAN and on the same k-points, another state, with opposed spins and no net moment, has a gap that is 0.15 eV wider.", "A distortion to a lower symmetry strains the crystal by up to 0.3% and shifts atoms by up to 0.05 Å, which is averaged out in the structure that is given. Before that averaging, Rh has 6 O (2 at 1.96 and 4 at 2.07 Å).", "The band gap is indirect, from a point near k = (0.27, 0.67, 0.16) to a point near k = (0.25, 0.77, −0.24). Both edges of the gap belong to the minority spin. The least direct gap within one spin lies at a point near k = (0.24, 0.72, −0.21). Here k is in the reciprocal axes of the conventional cell.", "Without a U, the gap in r²SCAN of a compound with moments on an open d shell can be several times too narrow."]}, "run_times": {"relaxation_and_ground_state": ["The learned potential PET-MAD, first guess at the structure, which DFT may not use (12 atoms): 15 s on 4 vCPUs (Intel Xeon).", "r²SCAN single point, 2 runs (12 atoms): 20 s (160 k-points, light settings) and 28 s (48 k-points, spin-polarised) on 4 vCPUs (Intel Xeon).", "r²SCAN single point, 16 runs (spin-polarised): from 13 s (12 atoms, 192 k-points, light settings) to 1.8 min (24 atoms, 256 k-points) on 16 vCPUs (Intel Xeon), summing to 9.5 min.", "r²SCAN relaxation, 2 runs (spin-polarised): 38 s (12 atoms, 192 k-points, 5 steps) and 1.8 min (24 atoms, 60 k-points, 10 steps) on 16 vCPUs (Intel Xeon).", "r²SCAN single point with band energies, 2 runs (12 atoms, 180 k-points, spin-polarised): 17 s (bands at 105 k-points) and 65 s (bands at 367 k-points) on 16 vCPUs (Intel Xeon).", "Together these used 3.6 vCPU-hours."]}}